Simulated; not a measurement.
{"material": "amorphous Ni₈₃P₁₁Zr₆", "nominal_atomic_percent": {"Ni": 83.0, "P": 11.0, "Zr": 6.0}, "how_its_cells_were_made": "The learned potential PET-MAD-S 1.6 cooled 6 melts of about 100 atoms (starting temperature 1600 to 1700 K) at 17 to 53 K/ps, with its pressure corrected to DFT's, to 45% of their starting temperature, and then to 300 K in a few ps. VASP, in r²SCAN at one k-point, with collinear spin from a ferromagnetic start, then relaxed each glass's atoms and volume at 0 K. So fast a quench leaves more disorder than a real glass has, and the composition may really crystallise or unmix.", "cell": "Number 1 of 5. One cell's values scatter about the glass's.", "atoms_in_the_cell": {"Ni": 81, "P": 10, "Zr": 6}, "structure": {"method": "A learned potential's quench, relaxed in r²SCAN by VASP.", "cubic_cell_side_angstrom": 10.326, "positions_angstrom": {"Ni": [[9.23, 9.16, 9.15], [10.31, 8.25, 3.03], [4.24, 1.47, 2.33], [2.0, 2.48, 2.67], [3.02, 9.26, 0.38], [2.1, 1.09, 4.94], [3.42, 5.22, 5.95], [7.27, 1.66, 7.45], [4.73, 7.07, 5.33], [4.87, 4.87, 4.1], [3.86, 1.57, 6.64], [2.47, 2.05, 8.67], [0.29, 7.97, 5.59], [2.46, 10.31, 2.71], [10.25, 5.71, 4.02], [3.01, 8.11, 8.68], [1.33, 10.03, 8.98], [1.1, 5.52, 0.05], [9.5, 4.18, 9.9], [7.36, 2.79, 9.61], [1.31, 3.14, 0.17], [3.66, 0.09, 8.69], [0.66, 9.91, 1.07], [3.92, 2.94, 0.26], [5.57, 4.52, 9.76], [9.51, 6.26, 1.69], [7.88, 7.98, 2.57], [7.67, 4.84, 0.68], [4.58, 0.56, 4.47], [2.11, 4.61, 3.95], [8.92, 7.47, 7.16], [4.6, 9.29, 2.22], [2.42, 1.12, 0.54], [0.83, 3.65, 8.13], [8.69, 2.59, 1.33], [8.81, 3.51, 7.69], [8.5, 7.01, 4.64], [6.48, 0.47, 2.77], [7.58, 5.65, 8.21], [5.09, 8.7, 9.6], [3.89, 3.81, 8.01], [3.88, 6.86, 0.36], [10.09, 5.68, 8.19], [4.06, 6.87, 2.96], [3.61, 2.78, 4.46], [6.56, 5.35, 5.79], [3.46, 8.87, 4.51], [2.23, 8.0, 2.09], [0.82, 7.8, 7.92], [0.93, 7.84, 10.27], [0.93, 1.39, 7.05], [2.21, 9.7, 6.65], [5.19, 1.92, 8.7], [6.74, 0.82, 5.34], [6.37, 6.65, 3.73], [7.94, 9.73, 7.09], [2.86, 4.8, 1.62], [6.84, 7.65, 6.18], [0.19, 0.77, 3.54], [2.05, 6.97, 4.31], [6.86, 0.15, 9.09], [6.32, 3.75, 7.6], [8.77, 0.11, 1.91], [2.19, 3.29, 6.29], [4.99, 0.57, 0.35], [2.24, 5.77, 8.18], [8.32, 1.91, 3.67], [8.95, 5.23, 6.07], [1.02, 5.53, 6.15], [6.44, 6.71, 10.26], [0.16, 4.06, 2.16], [6.25, 2.92, 1.53], [7.71, 3.18, 5.59], [7.05, 8.1, 8.5], [9.13, 1.24, 6.05], [8.86, 6.82, 9.83], [7.07, 9.08, 0.64], [5.54, 5.29, 1.75], [2.78, 7.43, 6.5], [5.98, 2.63, 4.02], [5.96, 8.93, 4.24]], "P": [[4.99, 3.59, 5.95], [7.14, 1.06, 0.73], [9.32, 8.45, 0.96], [3.3, 4.91, 9.83], [0.32, 1.71, 1.55], [1.27, 6.08, 2.34], [4.36, 3.55, 2.5], [10.2, 9.72, 7.17], [5.79, 7.56, 1.79], [1.37, 9.39, 4.38]], "Zr": [[5.09, 9.48, 6.82], [8.54, 9.56, 4.55], [7.86, 4.6, 3.25], [4.97, 6.36, 7.95], [9.68, 1.47, 9.21], [0.12, 3.16, 4.9]]}}, "density": {"method": "The volume that VASP's r²SCAN gave after the learned potential's quench.", "known_error": "Against 31 measured amorphous metals it was 3% high on average, and its root-mean-square error in a change was 9%.", "g_per_cm3": 8.46}}